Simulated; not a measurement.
{"formula": "Cu6AgSn", "space_group": "P-6m2", "property": "Mössbauer parameters", "of": {"nucleus": "119Sn"}, "method": {"name": "r²SCAN", "program": "our DFT code", "known_error": "In our tests its isomer shifts missed 27 measured ones by 0.12 mm/s on average, and its splittings were typically a quarter off, and too large for tin(II)."}, "notes": ["The parameters are for atoms at rest. Velocities are for the γ ray of 23.87 keV. The splitting has the sign of eQVzz, for the excited level's tabulated quadrupole moment Q of −132 mb (Stone, IAEA, INDC(NDS)-0833, 2021).", "The isomer shift is against CaSnO₃ or SnO₂, from the density at the nucleus by a straight line that is fitted to the measured shifts of 27 sites. How well it ranks similar crystals hasn't been tested.", "Spin–orbit coupling is left out, which can move the gradients at and beside Sn. In our tests it moved some heavy elements' by next to nothing, and Bi's in Bi₂Se₃ by over half.", "The remaining notes are on the crystal's structure and ground state.", "r²SCAN puts grey tin, the reference for Sn, about 0.1 eV per atom too far below white tin, the metal (against the real difference in Mehl et al., arXiv:2010.07168). So a metal's formation energy can be about 0.1 eV too high for each Sn atom, as our fit to measured intermetallics also finds, with a wide scatter. That changes its energy above the hull only where elemental Sn is a competing phase."], "values": {"sites": {"Sn": {"isomer_shift_mm_per_s": 1.53, "quadrupole_splitting_mm_per_s": -0.03}}}, "structure": {"cell": {"a": 5.353, "c": 4.332}, "sites": [["Cu", "3j", 0.5086, 0.4914, 0], ["Cu", "3k", 0.8264, 0.1736, 0.5], ["Ag", "1a", 0, 0, 0], ["Sn", "1d", "1/3", "2/3", 0.5]], "relaxed_in": "r²SCAN", "starting_structure": "a calculated one from the Alexandria database"}, "ground_state": {"method": "r²SCAN", "program": "our DFT code", "energy_above_hull_meV_per_atom": 56, "magnetic_order": "none"}, "repeats": [{"of": "a Mössbauer calculation", "report": ["Mössbauer parameters of ¹¹⁹Sn, by VASP in r²SCAN, for the crystal at rest and without moments. Every atom is held where it was in our DFT code's calculation of the quadrupole splitting.", "Sn: quadrupole splitting −0.03 mm/s, from Vzz = +0.31 at right angles to c (towards a neighbouring Cu) and η = 0.76 (a coarser mesh of k-points changes it by 0.02 mm/s).", "Vzz is in 10²¹ V/m², and the splitting is for Q = −132 mb.", "Spin–orbit coupling is left out, which can move the gradients at and beside Sn.", "By ABINIT in r²SCAN, with every atom held where it was in our DFT code's calculation, the isomer shift of ¹¹⁹Sn is +1.52 mm/s at Sn. ABINIT freezes the core electrons, so it has a straight-line calibration of its own, which misses 27 measured sites by 0.12 mm/s on average.", "ABINIT's shift is for our DFT code's structure, and comes from a line of its own, fitted to nearly the same measured crystals. The number of sites follows from the structure, which the repeat holds, so it isn't checked."]}], "notes_on_the_results": {"notes": ["At Sn, a coarser mesh of k-points changes the quadrupole splitting by 0.02 mm/s.", "So its gradient, in 10²¹ V/m², isn't given as a value: Vzz = +0.33 at right angles to c (towards a neighbouring Cu) and η = 0.94.", "By Löwdin's projections, Sn's valence shell holds 1.52 s and 3.50 p electrons, of which the p orbital along the axis of Vzz holds 1.15 electrons, and the two across it 1.17 each on average. These counts move charge from anions to cations, so they compare only between sites with like neighbours, and to about 0.03 electron. In our tests an imbalance of under 0.2 electron followed the gradient poorly. In a few test crystals an s electron was worth about +3.6 mm/s of shift, and a p electron −0.4.", "The remaining notes are on the crystal's structure and ground state.", "The crystal's relaxation began in space group Amm2 with 8 atoms in the primitive cell, and ended within 0.03 Å of the higher symmetry of space group P-6m2."]}, "run_times": {"this_property": ["Our DFT code, r²SCAN single point with electric field gradients, 2 runs (8 atoms): 31 s (1,728 k-points) and 51 s (3,510 k-points) on 16 vCPUs (AMD EPYC).", "Our DFT code, r²SCAN single point (8 atoms, 864 k-points): 75 s on 4 vCPUs (AMD EPYC).", "Together these used 27 vCPU-minutes."]}}